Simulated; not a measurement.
{"formula": "Rb2K2OsO4", "space_group": "C2/m", "property": "refractive index and optical absorption", "method": {"name": "r²SCAN by independent particles, moved to HSE06's gap, without excitons, local fields, phonons or spin–orbit coupling", "program": "dft", "known_error": "We have no test on magnets, and in our tests on 54 other crystals with direct gaps over 1.2 eV, it missed the refractive index measured below the gap by 3% on average."}, "notes": ["Spin–orbit coupling, which is left out, may change the gap and this spectrum.", "The onsets share the error of HSE06's gap. In our one test on a magnet of a 4d or 5d metal HSE06's gap was about 2 eV wider than the measured one, and in 44 magnetic insulators of 3d metals it missed by 0.7 eV on average.", "The remaining notes are on the crystal's structure and ground state.", "The magnetic orders were compared without spin–orbit coupling, which is strong on Os, and can change which is lowest.", "r²SCAN can choose the wrong magnetic order, or give one to a crystal that really has none."], "caution": "Some of these results are doubtful; see the notes after them.", "structure": {"cell": {"a": 9.745, "b": 6.405, "c": 6.089, "beta": 108.2}, "sites": [["Rb", "4i", 0.3824, 0, 0.1604], ["K", "4i", 0.1952, 0, 0.5885], ["Os", "2a", 0, 0, 0], ["O", "8j", 0.1107, 0.2087, 0.1982]], "relaxed_in": "r²SCAN", "starting_structure": "a calculated one, made by putting other elements into a structure from the Materials Project or the Crystallography Open Database and relaxing it with the learned potential PET-OMat"}, "values": {"refractive_index_at_long_wavelengths": 1.86, "electronic_permittivity": 3.46, "refractive_index_at_589_nm": 1.94, "refractive_index_at_589_nm_by_polarisation": {"at 30° from a": 1.79, "at 52° from c": 2.0, "at 29° from b": 2.02}, "birefringence_at_long_wavelengths": 0.184, "birefringence_at_589_nm": 0.221, "abbe_number": null, "onset_of_direct_absorption_at_1_per_μm_eV": 2.23, "onset_above_band_gap_eV": 0.12, "onset_of_direct_absorption_at_10_per_μm_eV": 4.43, "direct_absorption_at_589_nm_per_μm": 0, "efficiency_of_an_ideal_solar_cell_0.5_μm_thick_by_direct_absorption_percent": 5.1}, "ground_state": {"method": "r²SCAN", "program": "dft", "energy_above_hull_meV_per_atom": 3, "magnetic_order": "antiferromagnetic", "kind_of_order_is_decided_in_this_method": false}, "notes_on_the_results": {"notes": ["Every transition is moved up by 1.21 eV, which makes the least direct gap 2.16 eV, as in HSE06. The band gap in HSE06 is 2.11 eV, and without phonons nothing is absorbed between the two.", "The transition across r²SCAN's least direct gap is forbidden or nearly so: its Kane energy 2|p|²/m is under 0.01 eV. No transition at that point up to 3.0 eV higher has a mean Kane energy of 1 eV.", "Some polarisation reaches 1 per μm at 2.20 eV, but from 2.34 to 2.79 eV none does, and only at 2.91 eV do they all. The first polarisation lies at 45° from b and the last at 19° from a, 30° apart. In between, the strongest absorption falls back to 0.00 per μm, at 2.52 eV.", "Up to 9 eV, the mean ε₂, smoothed by 0.1 eV, has peaks of 0.24 at 2.9 eV, 3.4 at 4.7 eV, 7.8 at 5.1 eV and 4.3 at 6.0 eV.", "The mean index rises by 0.0424 from 656 to 486 nm, for an Abbe number of 22.2, which doesn't count, since the crystal absorbs at or near those wavelengths.", "Sunlight (AM1.5G) offers 12.3 mA/cm² above the band gap of 2.11 eV, of which a film 500 nm thick on a mirror, with no reflection at its front, absorbs 3.1. With only the radiative loss of a perfect absorber with that gap, a film's efficiency would be 5.1%. That is as uncertain as the absorption near the edge.", "The shift exceeds the gap that it corrects, so the strength of the absorption near the edge is uncertain. Where that absorption is strong, the index is uncertain too, even at long wavelengths. In a magnet one shift for all transitions is crude, and those within an ion's own shell, which colour many such crystals, are missing. If p, d or f levels of Os form a band edge, spin–orbit coupling mixes them, which can brighten a weak or forbidden transition, though not one that parity forbids, and can shrink the spread between polarisations.", "A weaker band lies below the main absorption, and the onset at 1 per μm may be either's.", "The remaining notes are on the crystal's structure and ground state.", "The magnetic order is undecided, since the lowest states are too close to rank with confidence.", "The gap depends on the order: in r²SCAN and on the same k-points, another state, with a net moment of 2.0 μB per formula unit, has a gap that is 0.14 eV narrower.", "Without a U, the gap in r²SCAN of a compound with moments on an open d shell can be several times too narrow."]}, "run_times": {"this_property": ["HSE06 single point with band energies (18 atoms, 24 k-points, bands at 4 k-points, spin-polarised): 55 s on 16 vCPUs (Intel Xeon).", "r²SCAN single point with independent-particle optics (18 atoms, 96 k-points, 48-point k-mesh for the optics, 156 bands, k·p interpolation between the k-points, spin-polarised): 1.9 min on 16 vCPUs (Intel Xeon).", "r²SCAN single point with independent-particle optics (18 atoms, 96 k-points, 1 k-point for the optics, 36 empty bands, spin-polarised): 32 s on 16 vCPUs (AMD EPYC).", "Together these used 54 vCPU-minutes."]}}